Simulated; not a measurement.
{"formula": "SrMgGe2O6", "space_group": "C2/c", "property": "band gap under pressure", "method": {"name": "r²SCAN, from cells of slightly less and more volume with the shape and atoms relaxed, at 0 K", "program": "dft", "known_error": "In our tests of r²SCAN on nine mostly stiff crystals without moments, the gap's dE/d ln V was on average 1.0 eV from the measured one and its dE/dP 7 meV per GPa, though a soft crystal's error per GPa can be many times that."}, "notes": ["The remaining notes are on the crystal's structure and ground state.", "The gap in r²SCAN is typically 20 to 30% too narrow, by our tests."], "caution": "Some of these results are doubtful; see the notes after them.", "values": {"gap_slope_with_pressure_meV_per_GPa": 27.4, "gap_slope_with_log_volume_eV": -1.77, "least_direct_gap_slope_with_log_volume_eV": null, "hydrostatic_bulk_modulus_GPa": 64.6}, "structure": {"cell": {"a": 10.206, "b": 10.436, "c": 5.815, "beta": 110.45}, "sites": [["Sr", "4e", 0, 0.1122, 0.25], ["Mg", "4e", 0, 0.7722, 0.25], ["Ge", "8f", 0.1927, 0.4197, 0.1942], ["O", "8f", 0.1057, 0.28, 0.0791], ["O", "8f", 0.125, 0.0937, 0.6942], ["O", "8f", 0.1485, 0.4628, 0.4565]], "relaxed_in": "r²SCAN", "starting_structure": "a calculated one from the Alexandria database"}, "ground_state": {"method": "r²SCAN", "program": "dft", "energy_above_hull_meV_per_atom": 112, "band_gap_eV": 3.86, "magnetic_order": "none"}, "notes_on_the_results": {"notes": ["With 2% less and more volume (steps of 0.02 in ln V), and the shape and atoms relaxed, the pressure changes by +1.38 and −1.21 GPa, which is a bulk modulus of 64.6 GPa. Each 1% of volume changes a by 0.73%, b by 0.07% and c by 0.38%, and the angles too.", "The r²SCAN gap changes by +35 meV when squeezed and by −36 meV when stretched, so dE/d ln V is −1.77 eV and dE/dP is 27.4 meV per GPa.", "The least direct gap changes by −10 meV when squeezed and by −42 meV when stretched. Those make no single slope. The squeezed side alone gives a dE/d ln V of 0.50 eV and the stretched side −2.11, and neither counts as a result.", "Its elastic constants didn't settle whether the structure is mechanically stable, and these results are for it with its symmetry kept.", "The remaining notes are on the crystal's structure and ground state.", "The crystal lies 112 meV per atom above another structure of this formula, one built by analogy with a form of CaMgGe₂O₆, in space group C2/c too but with its atoms arranged differently."]}, "run_times": {"this_property": ["r²SCAN relaxation in a fixed cell, 7 runs (20 atoms, 144 k-points): from 13 s (4 steps) to 50 s (5 steps) on 16 vCPUs, summing to 3.6 min.", "r²SCAN single point with band energies, 3 runs (20 atoms, 36 k-points, bands at 60 k-points): 17 to 40 s each on 16 vCPUs (Intel Xeon), summing to 76 s.", "Together these used 77 vCPU-minutes."]}}